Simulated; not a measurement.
{"formula": "NaNd3GeS7", "space_group": "P6_3", "property": "surface energy and band edges", "of": {"face": "(1 0 -1 0)", "termination": "S, with S at 0.60 Å and Nd at 1.06 Å beneath it as cut"}, "method": {"name": "r²SCAN on a slab, with HSE06 for the band edges that are marked so", "program": "our DFT code", "known_error": "In our tests on ten faces, ionisation energies were on average 0.4 eV off in HSE06 and 0.8 in r²SCAN, and up to 1.1 and 1.7 too low (MgO), and seven faces' affinities 0.3 and 0.4 eV off on average, and up to 0.9 and 1.2; the surface energy is untested."}, "notes": ["The band edges are the crystal's own, and leave out the face's states in the gap.", "The cut breaks 13.3 Nd–S (2.88 to 3.05 Å) bonds per nm², for the two new faces together.", "The band edges leave out the 4f levels of Nd, which may really lie in the gap and set the ionisation energy or the affinity.", "The slab is bare and stoichiometric. A learned potential (PET-OMat) chose its cut and starting positions, from which r²SCAN relaxed it, with its middle held. A reconstruction may have been missed.", "The remaining notes are on the crystal's structure and ground state.", "Nd is calculated as trivalent, with its 4f electrons held in the core, so their moment and levels are left out. Its PAW file is pslibrary's, regenerated with an added f projector that was set by agreement with VASP.", "The gap in r²SCAN is usually too narrow, but the 4f levels that are left out, above all Pr's and Tb's, can really lie inside a wide gap, and make the real one narrower still."], "values": {"surface_energy_J_per_m2": 0.69, "ionisation_energy_eV": 6.08, "electron_affinity_eV": 3.72, "ionisation_energy_hse06_eV": 6.45, "electron_affinity_hse06_eV": 3.53, "gap_at_face_eV": 1.97, "filled_surface_states_above_valence_top_eV": 0.39, "tensile_surface_stress_averaged_over_directions_N_per_m": 0.9, "outer_atoms_move_out_from_slab_middle_A": {"S": 0.0}}, "structure": {"cell": {"a": 10.282, "c": 5.846}, "sites": [["Na", "2a", 0, 0, 0], ["Nd", "6c", 0.127, 0.3603, 0.2702], ["Ge", "2b", "1/3", "2/3", 0.8542], ["S", "2b", "1/3", "2/3", 0.4806], ["S", "6c", 0.0915, 0.2576, 0.7482], ["S", "6c", 0.1075, 0.5874, 0.0082]], "relaxed_in": "r²SCAN", "starting_structure": "a calculated one from the Materials Project", "slab": {"atoms": 72, "thickness_A": 26.7, "surface_cell": {"a": 5.85, "b": 10.28, "gamma": 90.0}}}, "ground_state": {"method": "r²SCAN", "program": "our DFT code", "energy_above_hull_meV_per_atom": 3, "magnetic_order_without_4f_moments": "none"}, "notes_on_the_results": {"notes": ["Another cut of this face gives 0.66 J/m²."]}, "run_times": {"this_property": ["The learned potential PET-OMat, first guess at the structure, which DFT may not use (24 atoms): 9 s on 4 vCPUs (AMD EPYC).", "The learned potential PET-OMat, screening and relaxations of candidate slabs, 4 runs (at most 128 atoms): from 78 s (1 face) to 7.2 min (13 faces) on 16 vCPUs (AMD EPYC), summing to 13 min.", "Our DFT code, r²SCAN relaxation in a fixed cell, 10 runs (cell with vacuum): from 25 s (48 atoms, 4 k-points, 6 steps) to 99 s (72 atoms, 9 k-points, 8 steps) on 16 vCPUs (AMD EPYC), summing to 8.1 min.", "Our DFT code, r²SCAN single point, 23 runs: from 14 s (48 atoms, 6 k-points, cell with vacuum) to 13 min (120 atoms, 30 k-points, cell with vacuum) on 16 vCPUs (AMD EPYC), summing to 45 min.", "Our DFT code, r²SCAN single point, 7 runs: from 15 s (24 atoms, 20 k-points) to 42 s (48 atoms, 4 k-points, cell with vacuum) on 4 vCPUs (AMD EPYC), summing to 3.5 min.", "Our DFT code, r²SCAN single point with band energies, 5 runs (72 atoms, cell with vacuum): from 55 s (9 k-points, bands at 6 k-points) to 2.6 min (8 k-points, bands at 18 k-points) on 16 vCPUs (AMD EPYC), summing to 9.0 min.", "Our DFT code, r²SCAN single point with band energies, 2 runs (24 atoms, bands at 1 k-point): 15 s (16 k-points) and 25 s (36 k-points) on 4 vCPUs (AMD EPYC).", "Our DFT code, HSE06 single point with band energies (24 atoms, 36 k-points, bands at 3 k-points): 3.6 min on 32 vCPUs (AMD EPYC).", "Our DFT code, HSE06 single point, 5 runs (48 atoms, cell with vacuum): from 12 min (3 k-points) to 35 min (6 k-points) on 16 vCPUs (AMD EPYC), summing to 99 min.", "Together these used 49 vCPU-hours.", "These runs were for 8 cuts of its faces together."]}}